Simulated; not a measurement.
{"formula": "CaCu3Zn2", "space_group": "P6/mmm", "property": "orbital make-up of the electronic states", "method": {"name": "r²SCAN, with Löwdin's projections of the states", "program": "our DFT code", "known_error": "In our tests on 61 crystals, our DFT code and VASP agreed within 0.05 eV on a centre and 1 point on a share nine times in ten, but another choice of orbitals often changes a share by 10 to 60% of itself, and typically moves a centre by 0.1 eV, or by 0.3 for an early metal's d and 0.7 for a metal's p."}, "notes": ["Our DFT code projects the states on free atoms' orbitals, made orthogonal by Löwdin's method, and our own script averages over energy, so counts and shares are approximate.", "A shell's centre is the mean energy of the middle 80% of its filled states, over all its element's atoms, and its marks are the means around their 10% and 90% points. Its count includes its share of the bonds, so a formally empty shell has one too.", "In our tests against measurement (in arXiv:1505.05245 and arXiv:2007.11150), r²SCAN put the d states of Zn and Cd 1.6 to 3.2 eV too high.", "Energies are from the Fermi level, and states are counted down to −12 eV, or −17 for Zn 3d. A shell may have gaps between its marks, so its centre is a mean and needn't be a level. Weight in a distant band can pull a mark far out, and the centre too.", "Densities of states are of both spins, and are converged to about 5%, except beside narrow peaks and in dips. Those at the Fermi level are averaged over about 0.1 eV, so beside a steep edge they take in its tail.", "The empty d shell of Ca is projected on for the shares, and not for the counts.", "The d shell of Ca is wide enough to take in part of the neighbours' states, so its weight at the Fermi level can be too high."], "caution": "Some of these results are doubtful; see the notes after them.", "structure": {"cell": {"a": 5.181, "c": 4.029}, "sites": [["Ca", "1a", 0, 0, 0], ["Cu", "3g", 0.5, 0, 0.5], ["Zn", "2c", "1/3", "2/3", 0]], "relaxed_in": "r²SCAN", "starting_structure": "a calculated one from the Alexandria database"}, "values": {"filled_shells": {"Cu 3d": {"electrons_per_atom": 9.8, "centre_eV": -3.15, "lower_mark_eV": -4.1, "upper_mark_eV": -2.4}, "Zn 3d": {"electrons_per_atom": 10.0, "centre_eV": -7.56, "lower_mark_eV": -7.8, "upper_mark_eV": -7.2}}, "states_at_the_fermi_level_per_eV_per_atom": 0.35, "mean_states_per_eV_per_atom_in_ranges_from_the_fermi_level": {"−1.5 to 0 eV": 0.37, "−0.3 to 0 eV": 0.34, "0 to 0.3 eV": 0.36, "0 to 1.5 eV": 0.38}, "shares_at_the_fermi_level_percent": {"Ca 3d": 17, "Cu 3d": 13, "Zn 3d": 1, "the rest": 69}, "states_at_the_fermi_level_per_eV_per_atom_of_its_element": {"Ca 3d": 0.36, "Cu 3d": 0.088, "Zn 3d": 0.009}}, "ground_state": {"method": "r²SCAN", "program": "our DFT code", "energy_above_hull_meV_per_atom": 0, "magnetic_order": "none"}, "notes_on_the_results": {"notes": ["Within 1.5 eV of the Fermi level the density of states, per eV and atom and averaged over about 0.1 eV, is highest (0.52) at −0.60 eV. Within 1.5 eV of the Fermi level it is lowest (0.31) at the lower end of that range.", "The rest of the states lies in shells that aren't named, such as most elements' outer s, or in no orbital, as between the atoms. At the Fermi level it is so large that the named shells are a poor description. Most metals' empty p shells aren't projected on, so their neighbours' counts and shares take in part of that weight."]}, "run_times": {"this_property": ["Our DFT code, r²SCAN single point with density of states, 2 runs (6 atoms, 576 k-points, 3,600-point k-mesh for the density of states): 27 to 28 s each on 4 vCPUs (AMD EPYC).", "Of these, the runs added for the analysis of the shells (methods run: r²SCAN) used 1.8 vCPU-minutes.", "Of these, the runs added for the analysis of the Fermi level (methods run: r²SCAN) used 1.9 vCPU-minutes.", "A calculation may also rest on runs that weren't added for it."]}}